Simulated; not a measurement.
{"formula": "CuCr2Se4", "space_group": "Fd-3m", "property": "plasma frequency and Fermi velocity", "method": {"name": "r²SCAN", "program": "The DFT code and BoltzTraP2 26.3.1", "known_error": "In our tests on 28 metals, its plasma frequencies missed the measured ones by 13% in the median and were mostly too high, most of all in the magnets Fe and FeSn, at 1.7 and 2.6 times the measured."}, "notes": ["BoltzTraP2 interpolated the bands from 35 irreducible k-points. The sums over the Fermi surface are at 300 K, without spin–orbit coupling. The plasma frequency is Drude's, unscreened. All electrons are taken to have one mean free path λ, which isn't calculated. Correlations that make electrons heavier are left out.", "These are the figures of the magnetic order that is given, and can change much with that order.", "The remaining notes are on the crystal's structure and ground state.", "Without a U, r²SCAN can turn an insulating sulfide or selenide with moments into a metal, as r²SCAN did GaV₄S₈ in our tests, though most such metals had no gap in HSE06 either.", "r²SCAN can give a metal moments that are too large, or that the real one lacks, and can choose the wrong order."], "values": {"plasma_frequency_eV": 2.01, "rms_fermi_velocity_1e5_m_per_s": 2.96, "resistivity_times_mean_free_path_1e-16_ohm_m2": 40.8, "spin_polarisation_of_current_percent": 7}, "structure": {"origin_choice": 2, "cell": {"a": 10.375}, "sites": [["Cu", "8a", 0.125, 0.125, 0.125], ["Cr", "16d", 0.5, 0.5, 0.5], ["Se", "32e", 0.2571, 0.2571, 0.2571]], "relaxed_in": "r²SCAN", "starting_structure": "a measured one from the Crystallography Open Database"}, "ground_state": {"method": "r²SCAN", "program": "dft", "energy_above_hull_meV_per_atom": 0, "magnetic_order": "ferromagnetic"}, "notes_on_the_results": {"notes": ["The mean plasma frequency is 1.47 eV for the majority spin and 1.38 eV for the minority spin, which add in squares. In these sums the two spins have 0.27 and 0.08 states per eV and atom, with root-mean-square velocities of 2.45 and 4.24 × 10⁵ m/s. With one relaxation time, the current's spin polarisation is 7%, in favour of the majority spin."]}, "run_times": {"this_property": ["r²SCAN single point with band energies, 3 runs (14 atoms, 7×7×7 k-mesh, spin-polarised): from 14 s (bands at 20 k-points) to 46 s (bands at 320 k-points) on 16 vCPUs (AMD EPYC), summing to 79 s.", "BoltzTraP2, band interpolation and Boltzmann transport, 2 runs (14 atoms, 9 bands): 4 s (35 irreducible k-points) and 5 s (20 irreducible k-points) on 4 vCPUs (AMD EPYC).", "Together these used 22 vCPU-minutes."]}}